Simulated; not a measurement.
{"subject": "Diffusion of one Cu adatom on Pd(110)", "series": ["Adatoms on Pd(110), in which the adatom changes", "Cu adatoms on metals' fcc (110) faces, in which the substrate's metal changes"], "substrate": "The cell has Pd₈₄ and one adatom, in 10.96 × 11.63 Å at 90°, and is 23.7 Å high. It was cut from the fcc crystal (a = 3.875 Å in PBEsol), with close-packed rows along x, and its lowest 36 atoms are held. The clean slab was relaxed in each semilocal method, also from one random shake, which found nothing lower by over 0.02 eV. No other reconstruction was tried, whatever the real face does.", "method": {"PBEsol": "Plane-wave PAW in the DFT code, with a cutoff of 420 eV (the middle of a smooth one), 3 × 3 k-points centred on Γ, Gaussian smearing of 0.15 eV extrapolated to zero, and a dipole correction. Sites and saddles were run without spin, unless a test of each found a lower magnetic state. Each site and saddle is converged to 0.03 eV/Å on DFT's own forces, and each saddle's DFT curvature along its path is negative or nearly zero, unless a doubt says otherwise. Forces had an SCF tolerance of 1e-6 eV an atom, which is looser than the default. Each energy had the default, and the program's search for lower electronic states. In a magnetic slab that search keeps the order of the slab's moments.", "r²SCAN+rVV10": "Converged in the same way at its own lattice constant (+0.4%), with a cutoff of 450 eV. Its points began at PBEsol's, and it had no search of its own for other sites or paths.", "RPBE": "Converged in the same way at its own lattice constant (+2.7%), with a cutoff of 420 eV. Its points began at PBEsol's, and it had no search of its own for other sites or paths.", "search": "The learned potential PET-MAD-S v1.6.0 and then PET-OMAD-S v1.0.0, corrected to this case's 18 PBEsol points, proposed the structures. From 8 unlike places it found 1 site and traced 2 paths between sites, and 2 exchanges with one surface atom, of which DFT followed the lowest if it came within about 0.6 eV of the hops. Every energy here is DFT's, but which sites a saddle joins, and the stability of each point in other directions, rest on that corrected potential.", "left_out": "The energies have no zero-point or thermal part, and no spin–orbit coupling. The cell is neutral, and the surface has no defects but those named."}, "known_errors": ["Against 87 measured barriers on flat faces, mostly of metals, r²SCAN+rVV10's median error is 26% (0.08 eV), more often too high than too low, which misses our mark of 20%. Between cases that share an adatom or a substrate and differ by over 0.1 eV, it has the right order in 169 of 186 pairs, with a mean error of 47% of the mean difference. The measurements have errors too, and those of different laboratories sometimes differ severalfold. On the 67 that all three have, the median errors are 25% in r²SCAN+rVV10, 26% in PBEsol and 19% in RPBE.", "Against 26 measured adsorption energies of metal atoms, nearly all on metals, r²SCAN+rVV10's median error is 26% (0.53 eV; always guessing the measured median gives 15%), and it binds too strongly in 21. That misses our mark of 10%.", "A harder search from other starts, begun on another potential, was made for 24 random cases of this sort. It changed none of 31 barriers by over 0.03 eV, and 2 more had a value in only one of the searches. Rearranged structures are only met by chance, and it met one over 0.1 eV below the usual search's lowest in 1 of those cases. In one its lowest site was 1.6 eV (20%) higher.", "In 15 random cases on flat metals, two more layers with a finer k-mesh and more vacuum changed barriers by a mean of 0.01 eV (2% of their mean size) and at most 0.03 eV, and adsorption energies by a mean of 0.04 eV (1% or less of their mean size) and at most 0.14 eV. In 1 case the larger cell gave no barrier. In one more the two cells' lowest sites were unlike structures, 2.8 eV apart.", "In 11 random cases on flat metals, a wider cell changed barriers by a mean of 0.01 eV (3% of their mean size) and at most 0.07 eV, and adsorption energies by a mean of 0.04 eV (1% of their mean size) and at most 0.11 eV. In one more the two cells' lowest sites were unlike structures, 1.1 eV apart."], "meanings": "An adsorption energy is from the clean slab and the free atom, and is negative where the atom binds. A barrier for hopping is the highest saddle on the lowest route that was found from the adatom's lowest site to a copy of it, less that site's energy. A structure counts as rearranged, and not as a site, if an atom of the slab has left its place, or if the adatom lies over 2 Å below where it would touch the slab from above (by covalent radii). In an exchange the adatom takes a surface atom's place, and that atom becomes the adatom. Its barrier also counts from the lowest site.", "doubts": ["Some of these results are doubtful; see the notes after them."], "energies_eV": {"barrier for hopping, in the easiest direction": {"PBEsol": 0.419, "r²SCAN+rVV10": 0.395, "RPBE": 0.337}, "barrier for hopping, in any other direction": {"PBEsol": 1.384, "r²SCAN+rVV10": 1.375, "RPBE": 1.064}, "barrier for exchange with a surface atom": {"PBEsol": 0.591, "r²SCAN+rVV10": 0.537, "RPBE": 0.469}, "adsorption energy": {"PBEsol": -4.041, "r²SCAN+rVV10": -4.012, "RPBE": -2.991}}, "agreement_between_methods": ["The barrier for hopping spans 0.082 eV among these 3 methods, or 21% of their mean size.", "The adsorption energy spans 1.050 eV among these 3 methods, or 29% of their mean size.", "Of the easiest hop and exchange, the easiest hop is lower in PBEsol, r²SCAN+rVV10 and RPBE.", "They agree on the sign of each energy that more than one of them gives."], "rates_per_second": {"about": "At 25, 100, 250 and 400 °C, for crossing one copy of that saddle from the site that its barrier counts from, by transition-state theory with no tunnelling or recrossing. Every method takes PBEsol's prefactors, which treat the adatom alone, on a held slab, as a quantum harmonic oscillator. The prefactors haven't been checked against measurements, and an error of 0.1 eV in a barrier changes a rate 49-fold at 25 °C and 5.6-fold at 400 °C.", "hopping, in the easiest direction": {"prefactor": "2.6e12, 2.6e12, 2.6e12, 2.6e12 (from vibrations of 3.1, 4.7 and 5.3 THz at the site, and 4.7 and 6.1 THz across the saddle)", "PBEsol": "2.2e5, 5.7e6, 2.4e8, 1.9e9", "r²SCAN+rVV10": "5.5e5, 1.2e7, 4.1e8, 2.9e9", "RPBE": "5.3e6, 7.3e7, 1.5e9, 7.8e9", "fastest_over_slowest": "24, 13, 6.2, 4.1"}, "hopping, in any other direction": {"prefactor": "3.7e12, 3.7e12, 3.6e12, 3.6e12 (from vibrations of 3.1, 4.7 and 5.3 THz at the site, and 3.7 and 5.6 THz across the saddle)", "PBEsol": "1.5e-11, 7.4e-7, 1.7e-1, 1.6e2", "r²SCAN+rVV10": "2.1e-11, 9.8e-7, 2.1e-1, 1.8e2", "RPBE": "3.8e-6, 1.6e-2, 2.1e2, 3.9e4", "fastest_over_slowest": "2.6e5, 2.1e4, 1.2e3, 2.5e2"}, "exchange with a surface atom": {"prefactor": "2.6e12, 2.6e12, 2.6e12, 2.6e12 (assumed to be that for hopping in the easiest direction, so these rates may be tenfold off or more)", "PBEsol": "2.7e2, 2.7e4, 5.3e6, 9.8e7", "r²SCAN+rVV10": "2.2e3, 1.5e5, 1.8e7, 2.5e8", "RPBE": "3.1e4, 1.2e6, 7.9e7, 8.1e8", "fastest_over_slowest": "1.2e2, 44, 15, 8.2"}}, "routes_in_PBEsol": {"barrier for hopping, in the easiest direction": "The route runs along the close-packed rows. On the corrected potential the route has 1 move, of 2.7 Å, and advances by (2.7, 0.0) Å.", "barrier for hopping, in any other direction": "The route runs across the close-packed rows. On the corrected potential the route has 1 move, of 3.9 Å, and advances by (0.0, 3.9) Å.", "barrier for exchange with a surface atom": "On the corrected potential the Pd atom that is pushed out ends 4.6 Å from where the adatom was, across the close-packed rows."}, "sites_and_saddles_in_PBEsol": {"lowest site": {"place": "a hollow of the trough", "nearest_neighbours_A": "1 Pd at 2.45, 1 Pd at 2.55, 3 Pd at 2.56", "height_over_the_clean_slab's_outermost_atom_A": 1.05, "most_displaced_atom_of_the_slab": "Pd, by 0.15 Å", "adatom's_Bader_charge_e": 0.2, "adatom's_Hirshfeld_moment_muB": 0.0, "change_in_the_work_function_eV": -0.04, "atoms_around_the_adatom_A": "Cu 0.00 0.00 0.00; Pd 0.00 0.00 -2.45; Pd 1.37 1.91 -1.01; Pd 1.37 -1.91 -1.01; Pd -1.37 1.91 -1.01; Pd -1.37 -1.91 -1.01; Pd -2.74 0.00 -2.29; Pd 2.74 0.00 -2.29"}, "saddle of the hop in the easiest direction": {"energy_over_the_lowest_site_eV": 0.419, "place": "a long bridge, in the trough", "nearest_neighbours_A": "2 Pd at 2.39, 2 Pd at 2.61", "height_over_the_clean_slab's_outermost_atom_A": 1.04, "most_displaced_atom_of_the_slab": "Pd, by 0.21 Å", "adatom's_Bader_charge_e": 0.21, "adatom's_Hirshfeld_moment_muB": 0.0, "change_in_the_work_function_eV": -0.07, "adatom's_rough_share_of_the_motion_along_the_path": 0.87, "atoms_around_the_adatom_A": "Cu 0.00 0.00 0.00; Pd 0.00 -2.15 -1.04; Pd 0.00 2.15 -1.04; Pd -1.35 0.00 -2.24; Pd 1.35 0.00 -2.24; Pd -2.72 1.96 -1.02; Pd -2.72 -1.96 -1.02; Pd 2.72 -1.96 -1.02; Pd 2.72 1.96 -1.02; Pd 0.00 -1.94 -3.70; Pd 0.00 1.94 -3.71"}, "saddle of the hop in another direction": {"energy_over_the_lowest_site_eV": 1.384, "place": "a short bridge, on a row", "nearest_neighbours_A": "2 Pd at 2.39", "height_over_the_clean_slab's_outermost_atom_A": 1.94, "most_displaced_atom_of_the_slab": "Pd, by 0.06 Å", "adatom's_Bader_charge_e": 0.19, "adatom's_Hirshfeld_moment_muB": 0.0, "change_in_the_work_function_eV": -0.26, "adatom's_rough_share_of_the_motion_along_the_path": 0.98, "atoms_around_the_adatom_A": "Cu 0.00 0.00 0.00; Pd -1.42 -0.01 -1.92; Pd 1.42 -0.01 -1.92; Pd 0.00 1.90 -3.16; Pd 0.00 -1.92 -3.17; Pd -1.37 3.86 -1.94; Pd 1.37 3.86 -1.94; Pd -1.37 -3.87 -1.94; Pd 1.37 -3.87 -1.94; Pd -4.12 0.00 -1.92; Pd 4.13 0.00 -1.92"}, "saddle of the exchange": {"energy_over_the_lowest_site_eV": 0.591, "nearest_neighbours_A": "1 Pd at 2.42, 1 Pd at 2.43, 1 Pd at 2.53, 1 Pd at 2.57, 1 Pd at 2.76", "height_over_the_clean_slab's_outermost_atom_A": 0.73, "most_displaced_atom_of_the_slab": "Pd, by 1.05 Å, with its neighbours 1 Cu at 2.42, 1 Pd at 2.57, 1 Pd at 2.59, 1 Pd at 2.77, 1 Pd at 2.82, 1 Pd at 2.93 Å", "adatom's_Bader_charge_e": 0.21, "adatom's_Hirshfeld_moment_muB": 0.0, "change_in_the_work_function_eV": 0.01, "adatom's_rough_share_of_the_motion_along_the_path": 0.43, "atoms_around_the_adatom_A": "Cu 0.00 0.00 0.00; Pd -0.35 -2.39 -0.20; Pd 1.11 0.49 -2.11; Pd -0.29 2.42 -0.70; Pd -1.63 0.42 -1.94; Pd 2.26 -1.44 -0.69; Pd -2.93 -1.52 -0.70; Pd 2.44 2.38 -0.73; Pd -0.29 -1.49 -3.31; Pd -3.01 2.39 -0.73; Pd 1.11 -3.44 -2.06; Pd -0.29 2.42 -3.39"}, "end of the exchange": {"nearest_neighbours_A": "1 Pd at 2.56, 1 Pd at 2.59, 1 Pd at 2.60, 1 Pd at 2.61, 1 Pd at 2.62, 1 Pd at 2.67, 2 Pd at 2.72", "height_over_the_clean_slab's_outermost_atom_A": -0.09, "most_displaced_atom_of_the_slab": "Pd, by 2.54 Å, with its neighbours 1 Cu at 2.56, 1 Pd at 2.58, 1 Pd at 2.63, 1 Pd at 2.64, 1 Pd at 2.70 Å", "place": "in the place of the atom that it pushed out", "adatom's_Bader_charge_e": 0.23, "adatom's_Hirshfeld_moment_muB": 0.0, "change_in_the_work_function_eV": -0.06, "atoms_around_the_adatom_A": "Cu 0.00 0.00 0.00; Pd 1.24 -1.85 1.27; Pd -0.02 0.05 -2.59; Pd -1.37 -1.89 -1.15; Pd 1.35 1.93 -1.13; Pd -1.36 1.93 -1.13; Pd 1.35 -1.89 -1.31; Pd 2.72 0.00 0.11; Pd -2.72 0.03 0.10; Pd -2.75 0.03 -2.57; Pd 2.74 0.05 -2.59; Pd -0.03 -3.84 0.11; Pd 0.00 3.91 0.09"}}, "clean_surface": {"work_function_eV": {"PBEsol": 4.99, "r²SCAN+rVV10": 4.85, "RPBE": 4.67}, "top_layer's_d_band_centre_from_the_Fermi_level_eV": {"PBEsol": {"Pd": -1.68}}, "largest_Hirshfeld_moment_of_an_atom_muB": {"PBEsol": 0.0, "r²SCAN+rVV10": 0.47, "RPBE": 0.36}}, "free_atom": {"moment_muB": {"PBEsol": 1.0, "r²SCAN+rVV10": 1.0, "RPBE": 1.0}}, "notes_on_the_results": {"doubts": ["The clean slab is magnetic in r²SCAN+rVV10 (up to 0.47 μB on an atom) and RPBE (up to 0.36 μB on an atom), but not in PBEsol. That magnetism may be an error of the functional, which its values then carry."]}, "run_times": ["r²SCAN+rVV10 relaxation of a bulk metal in the DFT code (1 atoms): 9 s on 8 vCPUs (AMD EPYC).", "r²SCAN+rVV10 relaxation of a clean slab (84 atoms): 1,394 s on 16 vCPUs (AMD EPYC).", "PBEsol relaxation of a bulk metal in the DFT code (1 atoms): 7 s on 8 vCPUs (AMD EPYC).", "PBEsol relaxation of a clean slab, 2 runs (84 atoms): 121 to 409 s each on 16 vCPUs (AMD EPYC).", "search for sites and paths on the learned potential PET-MAD-S v1.6.0 (85 atoms): 404 s on 8 vCPUs (AMD EPYC).", "PBEsol single points that steer the search in the DFT code, 3 runs (85 atoms): 32 to 126 s each on 16 vCPUs (AMD EPYC).", "search for sites and paths on the learned potential PET-OMAD-S v1.0.0, corrected to the DFT points so far, 5 runs (85 atoms): 66 to 248 s each on 8 vCPUs (AMD EPYC, Intel Xeon).", "PBEsol points that settle a minimum, and its search for lower states, in the DFT code, 2 runs (85 atoms): 372 to 442 s each on 16 vCPUs (AMD EPYC).", "PBEsol points that settle a saddle, and its search for lower states, in the DFT code, 3 runs (85 atoms): 395 to 437 s each on 16 vCPUs (AMD EPYC).", "PBEsol single point of a clean slab, with the search for lower states, in the DFT code (84 atoms): 413 s on 16 vCPUs (AMD EPYC).", "PBEsol states of a free atom in the DFT code (1 atoms): 11 s on 8 vCPUs (AMD EPYC).", "PBEsol single points for the adatom's vibrations in the DFT code, 3 runs (85 atoms): 148 to 155 s each on 16 vCPUs (AMD EPYC).", "r²SCAN+rVV10 single point of a clean slab, with the search for lower states, in the DFT code (84 atoms): 452 s on 16 vCPUs (AMD EPYC).", "r²SCAN+rVV10 states of a free atom in the DFT code (1 atoms): 31 s on 8 vCPUs (AMD EPYC).", "r²SCAN+rVV10 points that settle a minimum, and its search for lower states, in the DFT code (85 atoms): 404 s on 16 vCPUs (AMD EPYC).", "r²SCAN+rVV10 points that settle a saddle, and its search for lower states, in the DFT code, 3 runs (85 atoms): 490 to 551 s each on 16 vCPUs (AMD EPYC).", "RPBE relaxation of a bulk metal in the DFT code (1 atoms): 12 s on 8 vCPUs (AMD EPYC).", "RPBE relaxation of a clean slab, 2 runs (84 atoms): 52 to 387 s each on 16 vCPUs (AMD EPYC).", "RPBE single point of a clean slab, with the search for lower states, in the DFT code (84 atoms): 365 s on 16 vCPUs (AMD EPYC).", "RPBE states of a free atom in the DFT code (1 atoms): 11 s on 8 vCPUs (AMD EPYC).", "RPBE points that settle a minimum, and its search for lower states, in the DFT code (85 atoms): 408 s on 16 vCPUs (AMD EPYC).", "RPBE points that settle a saddle, and its search for lower states, in the DFT code, 3 runs (85 atoms): 391 to 443 s each on 16 vCPUs (AMD EPYC)."]}